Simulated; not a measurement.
{"formula": "CrCo2InC", "space_group": "P4/mmm", "property": "relaxed structure and formation energy", "method": {"name": "r²SCAN", "program": "dft", "known_error": "On magnetic metals in our tests, it missed measured formation enthalpies by 0.08 eV per atom and volumes by 2% on average. Its competing phases and elements may have used any of our builds. Put on one zero, their energies agreed within 0.13 meV per atom in nine of ten, but about one magnetic run in fifty ended in another state."}, "notes": ["A learned potential took the relaxation's first steps, and DFT finished it. No distortion of lower symmetry was looked for, except any that an order of spins or orbitals brings, so the crystal may be unstable against one.", "The hull is built from a list of measured and predicted phases of these elements, in the same method. Most of those were relaxed by a learned potential and then loosely by DFT, which in a few left the potential's cell as it was.", "In our tests the cohesive energies of 22 transition metals missed by 0.4 eV per atom on average, and a compound carries its elements' errors in proportion.", "The states at the Fermi level are averaged over about 0.1 eV.", "Our list of phases has no other structure of this formula, so none was compared.", "r²SCAN puts the magnetic metals Cr, Fe and Co too low in energy beside many of their compounds, so one that has been made can seem unstable, most of all where that element is among its competing phases. In our tests, the formation energies of CoSb, Co₂P, Zr₂Co, HfCo₂, FeGe, FeSi and Cr₃Si lay about 0.1 to 0.2 eV per atom above measured ones, but those of Pt's alloys with Cr or Fe (CrPt₃, FePt, FePt₃ and Fe₃Pt) lay about as far below.", "r²SCAN can give a metal moments that are too large, or that the real one lacks, and can choose the wrong order."], "structure": {"cell": {"a": 3.89, "c": 3.899}, "sites": [["Cr", "1a", 0, 0, 0], ["Co", "2e", 0, 0.5, 0.5], ["In", "1c", 0.5, 0.5, 0], ["C", "1b", 0, 0, 0.5]], "relaxed_in": "r²SCAN", "before_relaxation": {"source": "a calculated one from the Alexandria database", "space_group": "P4/mmm", "cell": {"a": 3.899, "c": 3.908}, "sites": [["Cr", "1a", 0, 0, 0], ["Co", "2e", 0, 0.5, 0.5], ["In", "1c", 0.5, 0.5, 0], ["C", "1b", 0, 0, 0.5]]}}, "values": {"formation_energy_eV_per_atom": 0.097, "energy_above_hull_meV_per_atom": 102, "cohesive_energy_eV_per_atom": 4.49, "band_gap_eV": 0.0, "states_at_fermi_level_per_eV_per_atom": 0.59, "unenhanced_sommerfeld_coefficient_mJ_per_K2_per_mol_of_atoms": 1.4, "density_g_per_cm3": 8.35, "volume_Å3_per_atom": 11.8, "magnetic_order": "ferromagnetic", "kind_of_order_is_decided_in_this_method": true, "net_moment_μB_per_formula_unit": 4.11, "dimensions_of_bonding": 3, "is_polar": false, "nearest_neighbours_Å": {"Co–C": 1.95, "Cr–C": 1.95, "Cr–In": 2.75}, "neighbours": {"Cr": "2 C at 1.95 Å (180° apart), 4 In at 2.75 Å and 8 Co at 2.75 Å", "Co": "2 C at 1.95 Å (180° apart), 4 Co at 2.75 Å, 4 Cr at 2.75 Å and 4 In at 2.75 Å", "In": "4 Cr at 2.75 Å and 8 Co at 2.75 Å [cuboctahedron]", "C": "4 Co at 1.95 Å and 2 Cr at 1.95 Å [CCo₄Cr₂ octahedron]"}, "shortest_distances_of_other_pairs_Å": {"Cr–Cr": 3.89, "In–In": 3.89}, "lowest_mixture_of_other_formulas": [{"formula": "Cr3C2", "space_group": "Pnma", "share_of_atoms": 0.333, "formation_energy_eV_per_atom": -0.004, "structure_is_from": "the Materials Project"}, {"formula": "Co", "share_of_atoms": 0.333}, {"formula": "CoIn3", "space_group": "P4_2/mnm", "share_of_atoms": 0.267, "formation_energy_eV_per_atom": -0.011, "structure_is_from": "the Materials Project"}, {"formula": "C", "share_of_atoms": 0.067}], "energy_above_that_mixture_meV_per_atom": 102}, "notes_on_the_results": {"notes": ["The formation energy is relative to antiferromagnetic bcc Cr, ferromagnetic fcc Co (lower in r²SCAN than its usual form), tetragonal In and graphite."]}, "run_times": {"relaxation_and_ground_state": ["The learned potential PET-OMat, first guess at the structure, which DFT may not use (5 atoms): 15 s on 4 vCPUs (Intel Xeon).", "r²SCAN single point, 21 runs: from 6 s (5 atoms, 720 k-points, spin-polarised, light settings) to 64 s (10 atoms, 360 k-points, spin-polarised, light settings) on 4 vCPUs, summing to 5.8 min.", "r²SCAN single point, 6 runs (spin-polarised): from 6 s (10 atoms, 7×7×7 k-mesh, light settings) to 37 s (20 atoms, 405 k-points) on 16 vCPUs, summing to 2.1 min.", "r²SCAN relaxation (5 atoms, 640 k-points, spin-polarised, 7 steps): 27 s on 4 vCPUs (Intel Xeon).", "r²SCAN relaxation, 3 runs (spin-polarised): from 12 s (10 atoms, 320 k-points, 6 steps) to 54 s (20 atoms, 192 k-points, 6 steps) on 16 vCPUs, summing to 79 s.", "r²SCAN single point with band energies (5 atoms, 1,458 k-points, bands at 333 k-points, spin-polarised): 11 s on 16 vCPUs (Intel Xeon).", "Together these used 84 vCPU-minutes."]}}